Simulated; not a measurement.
{"step": "MoO2I2* + Si* → MoO2I* + SiI*", "covered_by": "Si*, 6 in the cell, or 5.4 a nm²", "face": "Mo(321)", "about": "Part of a network of reactions for the thermal atomic layer deposition of Mo on itself. The slab was cut from the crystal at rev-vdW-DF2's lattice (a = 3.149 Å), and is 8.2 Å thick, with its lowest 45% of atoms held. It has narrow (110) terraces, between close-packed steps. In rev-vdW-DF2's tests of this slab with Cl, CO and an adatom, a finer k-mesh than the energies' moved an energy of adsorption by up to 0.02 eV (0.9%), a wider cell (where the site was the same) by 0.010 eV (0.5%), and more held layers by 0.007 eV (0.4%), where the percentages are of those energies' mean size.", "method": "Plane-wave PAW DFT in our DFT code. rev-vdW-DF2 made the structures and vibrations, from starts that learned potentials proposed, and r²SCAN+rVV10, optB88-vdW and RPBE are single points on those structures. optB88-vdW is close kin to rev-vdW-DF2, so their agreement shows little. RPBE has no dispersion, so it binds large fragments too weakly, to the slab and to each other. A star marks what is adsorbed. Energies are electronic, with no zero-point energy unless they say so. PET-MAD ran with D3 dispersion. The slab is Mo66, with its lowest 30 atoms held, in a cell of 1.11 nm² by 25 Å, with a dipole correction. Its k-mesh is 2×2 shifted for structures and 3×3 for energies, which are extrapolated from a Gaussian smearing of 0.2 eV. Each energy had a search for lower electronic states. rev-vdW-DF2's also tested for a magnet, and the other methods have spin only where it found one. In a bond or a structure the slab's atoms are marked (s) and the layer's (l), and z is from the slab's highest atom under the layer alone. Atoms count as bonded within 1.22 times the sum of their covalent radii plus 0.1 Å, and hollows of different stacking aren't told apart. Wavenumbers are with the slab held still, so by the reduced mass the stretch of a bond to one of its atoms is too low, by up to about half where that atom is much the lighter. The layer is held still too, so the stretch of a heavy atom's bond to one of its light atoms can be several times too low. The layer serves as the surface. Its atoms stay near their places in the lowest arrangement found in which all touch the slab, and none of the slab's moves by over about 1.8 Å. Each energy is taken against that layer alone. Whatever the equation names is added to the whole layer. Whether such a layer would form, or last at a process's temperature, isn't tested here. Each reactant and product is at its lowest found, in a cell of its own with the whole layer.", "the_layer_alone_in_rev-vdW-DF2": {"copies_by_their_bonds": {"Si to 6 Mo": 6}, "contacts_of_bonding_length_between_copies": {"Si–Si": 6}}, "search": "The learned potential PET-MAD began 18 scans and 40 guesses with the bonds half made, and refined the lowest. DFT tried 2 of its lowest paths, and a lower one may exist. Moves between sites are taken to be faster than the step.", "known_errors": ["Against 15 barriers of small molecules on Ru, Rh, Ir and NiAl, derived from measurements (three are those of functionals that match molecular beams, one of them RPBE), the mean absolute error was 0.41 eV (46% of the mean size) in rev-vdW-DF2, 0.50 (55%) in r²SCAN+rVV10, 0.35 (39%) in optB88-vdW and 0.16 (18%) in RPBE. On average rev-vdW-DF2 put the 7 from the gas 0.56 eV (77%) too low, the 5 splittings on the surface 0.29 eV (31%) too low and the 3 recombinations 0.28 eV (22%) too high. In rev-vdW-DF2, 29 differences between them of over 0.2 eV (0.87 on average) were 58% off, and 86% had the right sign. So rev-vdW-DF2 missed our pass mark (0.2 eV and 25%, with differences under 50% off and 85% right in sign). RPBE met it. Trends between faces are barely tested. No measured case had a halogen, a precursor or a large ligand, or was on Mo or a silicide.", "In all 26 whole reactions that were checked against tabulated enthalpies (of metal halides, carbonyls and RuO₄), all four methods put the way from the gaseous precursor to the film too far uphill, by a mean 1.6 to 1.9 eV a molecule (47% to 57% of the mean size). Their spread doesn't show this error, and how it's shared among the steps is unknown.", "That check is of clean faces. Among spectators only two values were checked, water's binding among O on Ru and CO's barrier to burning among O on Rh (with 0.44 of a layer, against the measured 0.5), and the mean absolute error was 0.18 eV (20% of the mean size) in rev-vdW-DF2, 0.33 (37%) in r²SCAN+rVV10, 0.18 (21%) in optB88-vdW and 0.27 (30%) in RPBE. These are too few for a pass.", "A lower arrangement may exist. A fragment that is no step's reactant has seldom had such a start.", "Of 161 random states and tops on covered faces, a search twice as long from another seed found one lower by over 0.1 eV for 29 (18%), by 1.12 eV at most, and only a higher one for 25. It found one for 1 of the 2 that had none.", "In 14 random cases with no spin in the narrower cells, VASP's r²SCAN+rVV10 gave the saddles' heights over their two ends within 0.008 eV of this program's on average (1.0% of their mean size), and 0.04 eV at worst."], "outcome": "The top is a saddle that was converged on DFT's forces, with a negative curvature along its mode. DFT relaxations from its two sides gave the structures before and after it. Those could stop at 0.05 eV/Å, so either may be a shelf and no true minimum.", "top_above_the_reactants_eV": {"covered": {"rev-vdW-DF2": 0.76, "r²SCAN+rVV10": 0.79, "optB88-vdW": 0.75, "RPBE": 0.62, "range": "0.17 eV, 23% of their mean size (0.04 eV without RPBE)"}}, "rates": {"about": "By transition-state theory, at kT/h over the highest in free energy of the top and the two sides, with no tunnelling, diffusion or count of equivalent paths. Where two fragments meet, a constant is per site, and is to be multiplied by both coverages. The adsorbate's atoms vibrate harmonically on a rigid slab, with imaginary modes and those under 50 cm⁻¹ raised to that, which understates the entropy of what is loosely bound. They leave out the layer's own vibrations and the entropy of its arrangements. The products apart have no energy here, so no rise to them is counted.", "°C": [200, 300, 400], "forward": {"rev-vdW-DF2_zero_point_change_to_the_top_eV": -0.01, "rev-vdW-DF2_prefactor_over_the_top_at_300_°C_per_s": "3.5e+12", "log10_rate_constant_per_s": {"rev-vdW-DF2": [4.6, 6.0, 7.0], "r²SCAN+rVV10": [4.2, 5.7, 6.7], "optB88-vdW": [4.7, 6.0, 7.0], "RPBE": [6.1, 7.2, 8.0], "range": [1.9, 1.5, 1.3], "range_without_RPBE": [0.5, 0.3, 0.3]}}}, "in_rev-vdW-DF2": {"apart": {"MoO2I2*": "Mo to 4 Mo and 1 Si; I to 1 Mo; I to 2 Mo; O to 1 Si; O to 2 Mo and 1 Si", "Si*": "Si to 4 Mo and 1 Si"}, "along_the_path": {"before": {"eV_against_the_top_on_the_structures_mesh": -0.53, "parting_Mo1–I2_Å": 2.72, "forming_I2–Si6_Å": 3.93, "bonded": "Mo to 3 Mo and 1 Si; I to 1 Si (×2); O to 3 Mo (×2); Si to 4 Mo and 1 Si"}, "top": {"eV_against_the_top_on_the_structures_mesh": 0.0, "parting_Mo1–I2_Å": 3.41, "forming_I2–Si6_Å": 2.66, "bonded": "Mo to 3 Mo and 1 Si; O to 3 Mo (×2); Si to 4 Mo"}, "after": {"eV_against_the_top_on_the_structures_mesh": -0.22, "parting_Mo1–I2_Å": 5.04, "forming_I2–Si6_Å": 2.48, "bonded": "Mo to 3 Mo and 1 Si; O to 3 Mo (×2); Si to 4 Mo and 1 Si"}}, "at_the_top": {"bonds_to_the_slab_Å": {"Mo1–Si(l)": [2.42], "Mo1–Mo(s)": [2.78, 2.95, 3.05], "O4–Mo(s)": [2.09, 2.22, 2.23], "O5–Mo(s)": [2.06, 2.07, 2.17], "Si6–Mo(s)": [2.46, 2.51, 2.76, 2.94]}, "own_bonds_Å": {"Mo1–I3": 2.64, "Mo1–O4": 1.97, "Mo1–O5": 2.0, "I2–Si6": 2.66}, "bader_charge_e": -1.91, "bader_charges_e": {"Mo1": 1.03, "I2": -0.35, "I3": -0.35, "O4": -1.11, "O5": -1.13, "Si6": 0.0}, "work_function_eV": {"the_layer_alone": 4.76, "with_it": 4.93}, "wavenumbers_cm-1": "40i 28 33 37 85 92 107 154 180 230 232 244 321 329 331 462 531 571", "structure_Å": "Mo1 0.00 0.00 1.87; I2 2.17 -2.07 3.48; I3 -1.46 -0.12 4.07; O4 -0.20 1.85 1.21; O5 1.82 -0.05 1.03; Si6 3.80 -2.64 1.46; Mo(s) -1.30 1.07 -0.55; Mo(s) 0.73 -0.86 -0.67; Mo(s) 1.71 1.77 0.07; Si(l) -1.50 -1.54 0.76; Mo(s) -0.32 3.59 0.06; Mo(s) 3.65 -0.25 0.08; Mo(s) 2.66 -2.71 -0.78; Mo(s) 4.70 -4.52 -0.62; Mo(s) 5.73 -2.02 0.07"}}, "notes": ["The equation's Si* is a further atom on the whole layer, which is often bound more weakly than the layer's own, and its coverage isn't the layer's. Handing the same piece to the layer's own atoms is another step, the plain splitting.", "On the clean face's lowest proposed path DFT found no saddle, as it only rises towards the products, so there is no top to compare."], "doubts": ["Some of these results are doubtful; see the notes after them."], "notes_on_the_results": {"doubts": ["On PET-MAD 42 of 112 starts of MoO2I2* broke up, so it may split as it lands. Its state is only the lowest that stayed whole.", "On PET-MAD 84 of 112 starts of MoO2I2* on the clean face broke up, so it may split as it lands. Its state is only the lowest that stayed whole."]}, "run_times": ["a search for a fragment's layers with the learned potential PET-MAD (92 atoms): 1,812 s on 16 vCPUs (AMD EPYC).", "anneals by molecular dynamics, and relaxations with a learned potential, and not DFT (72 atoms): 118 s on one shared H100.", "relaxations with a learned potential, and not DFT (72 atoms): 1 s on one shared H100.", "rev-vdW-DF2 relaxation of a slab in our DFT code, 2 runs (72 atoms): 75 to 80 s each on 16 vCPUs (AMD EPYC, Intel Xeon).", "rev-vdW-DF2 single point on a slab in our DFT code, with a search for lower electronic states, 3 runs (72 to 78 atoms): 23 to 434 s each on 16 vCPUs (AMD EPYC, Intel Xeon).", "a search for a fragment's poses with the learned potential PET-MAD (77 atoms): 692 s on 16 vCPUs (Intel Xeon).", "a search for a step's saddles with the learned potential PET-MAD (78 atoms): 588 s on 16 vCPUs (Intel Xeon).", "rev-vdW-DF2 search for a saddle and its ends in our DFT code, with the learned potential PET-MAD choosing the steps (78 atoms): 696 s on 16 vCPUs (AMD EPYC).", "r²SCAN+rVV10 single point on a slab in our DFT code, with a search for lower electronic states, 2 runs (72 to 78 atoms): 173 to 201 s each on 16 vCPUs (AMD EPYC).", "optB88-vdW single point on a slab in our DFT code, with a search for lower electronic states, 2 runs (72 to 78 atoms): 59 to 194 s each on 16 vCPUs (Intel Xeon).", "RPBE single point on a slab in our DFT code, with a search for lower electronic states, 2 runs (72 to 78 atoms): 57 to 59 s each on 16 vCPUs (AMD EPYC).", "rev-vdW-DF2 force constants of an adsorbate by finite differences in our DFT code (78 atoms): 1,840 s on 16 vCPUs (Intel Xeon)."]}